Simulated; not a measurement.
{"formula": "CaIn(BO3)2", "space_group": "R-3", "property": "relaxed structure and formation energy", "method": {"name": "r²SCAN", "program": "dft", "known_error": "On oxides and halides in our tests, it missed measured formation enthalpies by 0.07 eV per atom and volumes by 1% on average. Its competing phases and elements may have used any of our builds. Put on one zero, their energies agreed within 0.13 meV per atom in nine of ten, but about one magnetic run in fifty ended in another state."}, "notes": ["A learned potential took the relaxation's first steps, and DFT finished it. No distortion of lower symmetry was looked for, except any that an order of spins or orbitals brings, so the crystal may be unstable against one.", "The hull is built from a list of measured and predicted phases of these elements, in the same method. Most of those were relaxed by a learned potential and then loosely by DFT, which in a few left the potential's cell as it was.", "The states at the Fermi level are averaged over about 0.1 eV.", "Our list of phases has no other structure of this formula, so none was compared.", "r²SCAN can give a metal moments that are too large, or that the real one lacks, and can choose the wrong order."], "caution": "Some of these results are doubtful; see the notes after them.", "values": {"formation_energy_eV_per_atom": -2.418, "energy_above_hull_meV_per_atom": 107, "cohesive_energy_eV_per_atom": 5.81, "band_gap_eV": 0.0, "states_at_fermi_level_per_eV_per_atom": 0.27, "unenhanced_sommerfeld_coefficient_mJ_per_K2_per_mol_of_atoms": 0.63, "density_g_per_cm3": 3.92, "volume_Å3_per_atom": 11.56, "magnetic_order": "ferromagnetic", "kind_of_order_is_decided_in_this_method": false, "net_moment_μB_per_formula_unit": 1.0, "dimensions_of_bonding": 3, "is_polar": false, "nearest_neighbours_Å": {"B–O": 1.37, "In–O": 2.16, "Ca–O": 2.36}, "neighbours": {"Ca": "6 O at 2.36 Å [CaO₆ octahedron, angles 85 to 95°]", "In": "6 O at 2.16 Å [InO₆ octahedron]", "B": "3 O at 1.37 Å", "O": "1 B at 1.37 Å, 1 In at 2.16 Å and 1 Ca at 2.36 Å"}, "shortest_distances_of_other_pairs_Å": {"Ca–In": 3.96}, "lowest_mixture_of_other_formulas": [{"formula": "InBO3", "space_group": "R-3c", "share_of_atoms": 0.5, "formation_energy_eV_per_atom": -2.287, "structure_is_from": "the Materials Project"}, {"formula": "Ca2B2O5", "space_group": "P2_12_12_1", "share_of_atoms": 0.45, "formation_energy_eV_per_atom": -3.066, "structure_is_from": "the Materials Project"}, {"formula": "O2", "space_group": "C2/m", "share_of_atoms": 0.05, "formation_energy_eV_per_atom": -0.028, "structure_is_from": "the Materials Project"}], "energy_above_that_mixture_meV_per_atom": 107}, "structure": {"cell": {"a": 4.917, "c": 16.561}, "sites": [["Ca", "3a", 0, 0, 0], ["In", "3b", 0, 0, 0.5], ["B", "6c", 0, 0, 0.2427], ["O", "18f", 0.0165, 0.2859, 0.2443]], "relaxed_in": "r²SCAN", "before_relaxation": {"source": "a calculated one from the Alexandria database", "space_group": "R-3", "cell": {"a": 4.968, "c": 16.818}, "sites": [["Ca", "3a", 0, 0, 0], ["In", "3b", 0, 0, 0.5], ["B", "6c", 0, 0, 0.2427], ["O", "18f", 0.0162, 0.285, 0.2445]]}}, "notes_on_the_results": {"notes": ["Through its 6 O, Ca shares corners with 6 In and 6 B. Through its 6 O, In shares corners with 6 Ca and 6 B. Through its 3 O, B shares corners with 3 Ca and 3 In.", "The formation energy is relative to fcc Ca, tetragonal In, α-rhombohedral B and O₂ molecules.", "The magnetic order is undecided, since a rougher run with opposed spins, which are slight within the atomic spheres, ended near or below parallel spins and wasn't followed up.", "Its electrons could fill whole bands, but these overlap the next by at least 0.75 eV. The crystal's carriers and moments are those of holes in its anions' p bands. A functional without exact exchange spreads such holes too far, and so can a hybrid on the same symmetric structure. A real crystal would probably trap them, on single anions or in bonds between two, and not be a magnetic metal."]}, "run_times": {"relaxation_and_ground_state": ["The learned potential PET-MAD, first guess at the structure, which DFT may not use (10 atoms): 19 s on 4 vCPUs (Intel Xeon).", "r²SCAN single point, 6 runs (10 atoms): from 7 s (81 k-points, spin-polarised) to 15 s (245 k-points, spin-polarised, light settings) on 4 vCPUs (AMD EPYC), summing to 59 s.", "r²SCAN single point, 6 runs: from 6 s (10 atoms, 800 k-points) to 13 s (10 atoms, 245 k-points, spin-polarised, light settings) on 16 vCPUs (AMD EPYC), summing to 51 s.", "r²SCAN relaxation (10 atoms, 432 k-points, spin-polarised, 6 steps): 13 s on 16 vCPUs (AMD EPYC).", "r²SCAN single point with band energies, 2 runs (10 atoms, 800 k-points, spin-polarised): 12 s (bands at 10 k-points) and 21 s (bands at 332 k-points) on 16 vCPUs (AMD EPYC).", "Together these used 31 vCPU-minutes."]}}